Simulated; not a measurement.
{"formula": "CrTi2F9", "space_group": "C2", "property": "electric field gradients and quadrupole couplings", "method": {"name": "r²SCAN+U (U = 1 eV on Cr and 1.4 eV on Ti)", "program": "dft", "known_error": "In our tests on 74 crystals, none a known magnet or with a U, 83 quadrupole couplings lay typically 10% from the measured ones, but small ones can be far off, and in four salts with nearly degenerate d orbitals Fe's Mössbauer splittings were mostly 1.6 to 3 times too large."}, "notes": ["The gradients are for atoms at rest. Vzz is the tensor's principal value of largest size. A coupling is the size of eQVzz/h, for the isotope's tabulated quadrupole moment Q (Stone, IAEA, INDC(NDS)-0833, 2021). A site's number counts its element's sites in the structure's order.", "The gradients are those of the magnetic state, whose order, uneven filling of the orbitals or slight distortion can give a site a gradient or an asymmetry that the structure's symmetry forbids. Where it makes a site's atoms differ, the largest is given. An NQR line leaves out the hyperfine field of that order, which would split it.", "The remaining notes are on the crystal's structure and ground state.", "In our tests on five chlorides and bromides, the gap in r²SCAN with a U was up to 1.5 eV too narrow. We have tested no fluoride, whose gap may be several eV too narrow.", "r²SCAN+U can choose the wrong magnetic order, or give one to a crystal that really has none.", "With a U, an order of the d orbitals can distort a crystal far more than it really does."], "caution": "The crystal's structure or ground state is in some doubt; see the notes after the results.", "structure": {"cell": {"a": 9.56, "b": 5.506, "c": 6.759, "beta": 90.37}, "sites": [["Cr", "2a", 0, 0, 0], ["Ti", "4c", 0.1666, 0.5024, 0.3289], ["F", "2b", 0, 0.5088, 0.5], ["F", "4c", 0.0829, 0.2409, 0.1624], ["F", "4c", 0.0842, 0.7491, 0.1613], ["F", "4c", 0.1611, 0.997, 0.8375], ["F", "4c", 0.2499, 0.2683, 0.502]], "relaxed_in": "r²SCAN+U (U = 1 eV on Cr and 1.4 eV on Ti)", "starting_structure": "a calculated one, made by putting other elements into a structure from the Materials Project or the Crystallography Open Database and relaxing it with the learned potential PET-OMat"}, "values": {"sites": {"Cr": {"Vzz_1e21_V_per_m2": -1.42, "asymmetry": 0.03, "isotope": "53Cr", "quadrupole_coupling_size_MHz": 5.14, "highest_NQR_line_MHz": 2.57}, "Ti": {"Vzz_1e21_V_per_m2": 7.0, "asymmetry": 0.26, "Vzz_axis": "towards a neighbouring F", "isotope": "49Ti", "quadrupole_coupling_size_MHz": 41.8, "highest_NQR_line_MHz": 8.89}, "F1": {"Vzz_1e21_V_per_m2": 9.23, "asymmetry": 0.02}, "F2": {"Vzz_1e21_V_per_m2": 12.4, "asymmetry": 0.19}, "F3": {"Vzz_1e21_V_per_m2": 11.0, "asymmetry": 0.03}, "F4": {"Vzz_1e21_V_per_m2": 12.1, "asymmetry": 0.15}, "F5": {"Vzz_1e21_V_per_m2": 8.45, "asymmetry": 0.21}}}, "ground_state": {"method": "r²SCAN+U", "program": "dft", "energy_above_hull_meV_per_atom": 13, "magnetic_order": "ferrimagnetic"}, "notes_on_the_results": {"notes": ["The remaining notes are on the crystal's structure and ground state.", "The crystal's relaxation began in space group P-3m1 with 12 atoms in the primitive cell, and didn't keep that symmetry.", "The electrons with a U may settle in several states, and this is the lowest that a search found in this cell."]}, "run_times": {"this_property": ["r²SCAN+U single point with electric field gradients (12 atoms, 240 k-points, spin-polarised): 31 s on 16 vCPUs (AMD EPYC)."]}}